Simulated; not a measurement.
{"formula": "FeSb2O4", "space_group": "Pbam", "property": "the optical frequencies, with the atoms that move in each", "method": {"name": "lattice dynamics at Γ, starting from the crystal as relaxed in revPBE+D3", "program": "our DFT code", "run_in": "revPBE+D3", "as_run": ["Our DFT code calculated the vibrations at Γ by perturbation theory in revPBE+D3, for the relaxed crystal, in its magnetic order."], "in_general": "The harmonic frequencies at the zone centre of the primitive cell are calculated in the ground state's own method and magnetic order, for a metal or an insulator. They leave out the longitudinal shift, anharmonicity and the rest of the zone, so they can't show that a crystal is stable. Against 15 or more crystals' measurements, r²SCAN's and HSE06's highest frequency was typically 2 or 3% off, more if soft. Our DFT code gives the force constants, or VASP the forces on displaced atoms, from which our own scripts take them. The scripts impose the crystal's symmetry and the acoustic sum rule, and find the modes."}, "notes": ["Our DFT code calculated the vibrations at Γ by perturbation theory in revPBE+D3, for the relaxed crystal, in its magnetic order."], "caution": "Some of these results are doubtful; see the notes after them.", "structure": {"cell": {"a": 8.281, "b": 9.101, "c": 5.856}, "sites": [["Fe", "4e", 0, 0, 0.2225], ["Sb", "4g", 0.1441, 0.3262, 0], ["Sb", "4h", 0.1731, 0.6839, 0.5], ["O", "4g", 0.1595, 0.1105, 0], ["O", "4h", 0.091, 0.1476, 0.5], ["O", "8i", 0.1904, 0.8398, 0.2508]], "relaxed_in": "revPBE+D3", "starting_structure": "a measured one from the Crystallography Open Database"}, "values": {"lowest_optical_vibration_at_Γ_in_cm⁻¹": 31, "highest_vibration_at_Γ_without_the_longitudinal_shift_in_cm⁻¹": 691}, "notes_on_the_results": {"notes": ["Optical vibrations at Γ in cm⁻¹, each with the element that has the largest share of its kinetic energy: 31 (57% Sb), 37 (58% Sb), 42 (82% Sb), 44 (78% Sb), 65 (80% Sb), 67 (80% Sb), 80 (64% O), 83 (75% Sb), 85 (76% O), 85 (47% O), 88 (76% Sb), 93 (83% Sb), 95 (62% Sb), 98 (86% Sb), 102 (64% O), 112 (93% Sb), 118 (76% Fe), 119 (79% Sb), 122 (66% Sb), 133 (57% Sb), 137 (71% Sb), 138 (49% Sb), 145 (45% O), 149 (49% O), 149 (59% Sb), 150 (68% O), 158 (78% Sb), 163 (66% Sb), 170 (74% Fe), 174 (49% O), 176 (56% Fe), 178 (82% Sb), 181 (74% Fe), 198 (43% Fe), 204 (50% Fe), 216 (54% Fe), 218 (87% O), 223 (72% Fe), 223 (47% Fe), 228 (46% O), 235 (61% O), 240 (71% O), 242 (87% O), 249 (87% O), 252 (51% O), 260 (74% O), 292 (63% O), 294 (76% O), 305 (83% O), 327 (77% O), 327 (84% O), 338 (63% O), 339 (65% O), 343 (89% O), 347 (91% O), 353 (97% O), 362 (88% O), 428 (89% O), 431 (94% O), 443 (88% O), 445 (96% O), 447 (96% O), 455 (88% O), 457 (97% O), 496 (92% O), 537 (93% O), 538 (94% O), 540 (92% O), 540 (93% O), 541 (94% O), 545 (94% O), 545 (93% O), 550 (94% O), 572 (92% O), 586 (93% O), 597 (95% O), 638 (91% O), 653 (95% O), 660 (94% O), 667 (94% O), 691 (93% O). In a polar crystal these are the transverse frequencies.", "Each element's frequency in cm⁻¹, if one of its atoms moved in every primitive cell, all in step, with the other atoms held, as a root mean square over sites and directions: Fe 197, Sb 196 and O 413. The root mean square of all the frequencies at Γ, with the three acoustic ones as zero, is 338 cm⁻¹."], "on_the_method": {"caveats": ["D3's coefficients change steeply with this crystal's size, which may have given it a false cell, energy, modulus or magnetic order."]}}, "run_times": {"this_calculation": ["Our DFT code, revPBE+D3 DFPT Γ-point phonons with their ground state (28 atoms, 90 k-points, spin-polarised): 3.9 h on 16 vCPUs (Intel Xeon).", "Our DFT code, revPBE+D3 DFPT Γ-point phonons with their ground state (28 atoms, 350 k-points, spin-polarised): 13 h on 32 vCPUs (Intel Xeon).", "Together these used 487 vCPU-hours."]}}